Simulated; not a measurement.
{"formula": "Ba2YWO6", "space_group": "R-3m", "property": "band gap", "method": {"name": "HSE06, without phonons or spin–orbit coupling", "program": "dft", "known_error": "In our one test on a magnet of a 4d or 5d metal HSE06's gap was about 2 eV wider than the measured one, and in 44 magnetic insulators of 3d metals it missed by 0.7 eV on average."}, "notes": ["Whether the gap is direct is judged in the zone of the magnetic cell, which is twice as large as the crystal's primitive cell and folds its bands.", "Spin–orbit coupling, which is left out, may change this gap.", "An atomic sphere holds only a third to three quarters of a 4d or 5d ion's spin.", "The remaining notes are on the crystal's structure and ground state.", "The gap in r²SCAN+U may be too narrow, but a U on Mo or W can also open a gap in a crystal that is really a metal.", "The magnetic orders were compared without spin–orbit coupling, which is strong on W, and can change which is lowest.", "r²SCAN+U can choose the wrong magnetic order, or give one to a crystal that really has none.", "A U can give moments to a compound with one d electron that really has none, as it does the metal SrVO₃, and VO₂, whose ions really pair.", "With a U, an order of the d orbitals can distort a crystal far more than it really does."], "caution": "Some of these results are doubtful; see the notes after them.", "structure": {"cell": {"a": 5.994, "c": 14.393}, "sites": [["Ba", "6c", 0, 0, 0.2511], ["Y", "3a", 0, 0, 0], ["W", "3b", 0, 0, 0.5], ["O", "18h", 0.1581, 0.8419, 0.5769]], "relaxed_in": "r²SCAN+U (U = 3 eV on W)", "starting_structure": "a guess, made by putting other elements into another crystal's structure, and relaxing or resizing it with learned potentials"}, "values": {"band_gap_eV": 0.78, "gap_type": "indirect", "least_direct_gap_eV": 1.28, "band_gap_with_spin_orbit_eV": null, "sizes_of_the_largest_moments_within_atomic_spheres_μB": {"W": 0.41}}, "ground_state": {"method": "r²SCAN+U", "program": "dft", "energy_above_hull_meV_per_atom": 1, "band_gap_eV": 1.0, "band_gap_with_spin_orbit_eV": 0.9, "magnetic_order": "antiferromagnetic"}, "notes_on_the_results": {"notes": ["HSE06 can hold up moments and open a false gap in a compound of a 4d or 5d metal that is really a metal, as many ruthenates and molybdates are.", "HSE06 with spin–orbit coupling isn't set up here for magnets. The change that the coupling makes in r²SCAN+U would leave a gap of 0.68 eV, but what it does to this partly filled shell there needn't hold in HSE06.", "The remaining notes are on the crystal's structure and ground state.", "The crystal's relaxation began in space group Fm-3m with 10 atoms in the primitive cell, and didn't keep that symmetry.", "The lowest calculated mixture of competing phases rests on the fitted energy of W, with which that metal's compounds are usually off by 0.1 eV for each of its atoms, and seldom by over 0.3. Alloys and other metal-rich compounds of W are left out in r²SCAN+U, and one of them might lower the mixture."]}, "run_times": {"this_property": ["HSE06 single point with band energies, 2 runs (20 atoms, 24 k-points, bands at 5 k-points, spin-polarised): 58 to 99 s each on 16 vCPUs.", "PBEsol+U single point, 2 runs (20 atoms, 15 k-points, spin-polarised): 7 s each on 4 vCPUs (AMD EPYC).", "PBEsol+U search for the lowest filling of the orbitals (20 atoms, 15 k-points, spin-polarised, light settings): 53 s on 4 vCPUs (AMD EPYC).", "Together these used 46 vCPU-minutes."]}}